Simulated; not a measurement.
{"formula": "CsKHgS2", "space_group": "Cmme", "property": "relaxed structure and formation energy", "method": {"name": "r²SCAN+rVV10", "program": "our DFT code"}, "notes": ["The values with spin–orbit coupling rest on a further run, with no atom moved. All the others leave it out. In our tests on six compounds, our DFT code and VASP differed by 0.01 eV per atom on average in the coupling's effect on the formation energy.", "The hull is built from a list of measured and predicted phases of these elements, in the same method. Most of those were relaxed by a learned potential and then loosely by DFT, which in a few left the potential's cell as it was.", "Our list of phases has no other structure of this formula, so none was compared.", "The gap in r²SCAN+rVV10 is typically 20 to 30% too narrow, by our tests."], "values": {"formation_energy_eV_per_atom": -0.976, "energy_above_hull_meV_per_atom": 51, "cohesive_energy_eV_per_atom": 2.69, "band_gap_eV": 2.55, "gap_is_direct": true, "least_direct_gap_eV": 2.55, "density_g_per_cm3": 4.33, "volume_Å3_per_atom": 33.46, "magnetic_order": "none", "formation_energy_with_spin_orbit_eV_per_atom": -0.986, "band_gap_with_spin_orbit_eV": 2.53, "least_direct_gap_with_spin_orbit_eV": 2.53, "dimensions_of_bonding": 3, "is_polar": false, "nearest_neighbours_Å": {"Hg–S": 2.33, "K–S": 3.08, "Cs–S": 3.55}, "neighbours": {"Cs": "8 S (2 at 3.55, 4 at 3.93 and 2 at 4.04 Å) and 2 Hg at 4.05 Å [distorted CsS₈ cube]", "K": "4 S at 3.08 Å [KS₄ tetrahedron]", "Hg": "2 S at 2.33 Å (180° apart)", "S": "1 Hg at 2.33 Å, 2 K at 3.08 Å and 4 Cs (1 at 3.55, 2 at 3.93 and 1 at 4.04 Å)"}, "shortest_distances_of_other_pairs_Å": {"K–K": 3.42, "Hg–Hg": 3.42, "K–Hg": 3.68}, "lowest_mixture_of_other_formulas": [{"formula": "Cs2HgS2", "space_group": "Pbam", "share_of_atoms": 0.5, "formation_energy_eV_per_atom": -1.048, "structure_is_by_analogy": true}, {"formula": "K2HgS2", "space_group": "Pbcm", "share_of_atoms": 0.5, "formation_energy_eV_per_atom": -1.005, "structure_is_from": "the Materials Project"}], "energy_above_that_mixture_meV_per_atom": 51}, "structure": {"cell": {"a": 6.831, "b": 15.022, "c": 6.522}, "sites": [["Cs", "4g", 0, 0.25, 0.2684], ["K", "4a", 0.25, 0, 0], ["Hg", "4d", 0, 0, 0.5], ["S", "8m", 0, 0.1211, 0.7241]], "relaxed_in": "r²SCAN+rVV10", "before_relaxation": {"source": "a calculated one from the Alexandria database", "space_group": "Cmme", "cell": {"a": 7.944, "b": 15.719, "c": 6.212}, "sites": [["Cs", "4g", 0, 0.25, 0.2721], ["K", "4a", 0.25, 0, 0], ["Hg", "4d", 0, 0, 0.5], ["S", "8m", 0, 0.1169, 0.7349]]}}, "notes_on_the_results": {"notes": ["DFT reaches this structure both by itself and after a learned potential has taken the relaxation's first steps. No distortion of lower symmetry was looked for, except any that an order of spins or orbitals brings, so the crystal may be unstable against one.", "The formation energy is relative to bcc Cs, bcc K, solid Hg and orthorhombic S₈.", "No moments survive from a start with parallel spins.", "The band gap is direct, at Γ."], "on_the_method": {"known_error": "On compounds with a large volume per atom in our tests, it missed measured formation enthalpies by 0.06 eV per atom and volumes by 1.7% on average. Its competing phases and elements may have used any of our builds. Put on one zero, their energies agreed within 0.13 meV per atom in nine of ten, but about one magnetic run in fifty ended in another state."}}, "run_times": {"relaxation_and_ground_state": ["The learned potential PET-MAD, first guess at the structure, which DFT may not use (10 atoms): 17 s on 4 vCPUs (AMD EPYC).", "Our DFT code, r²SCAN+rVV10 single point, 4 runs (10 atoms): from 9 s (3×3×3 k-mesh) to 24 s (24 k-points, spin-polarised) on 4 vCPUs (Intel Xeon), summing to 72 s.", "Our DFT code, r²SCAN+rVV10 relaxation, 3 runs (10 atoms): from 11 s (3×3×3 k-mesh, 2 steps) to 33 s (36 k-points, 8 steps) on 4 vCPUs (Intel Xeon), summing to 65 s.", "Our DFT code, r²SCAN+rVV10 single point with band energies (10 atoms, 36 k-points, bands at 51 k-points): 7 s on 16 vCPUs (Intel Xeon).", "Our DFT code, r²SCAN+rVV10 single point with band energies (10 atoms, 36 k-points, bands at 11 k-points): 11 s on 4 vCPUs (Intel Xeon).", "Our DFT code, r²SCAN+rVV10+SOC single point with band energies (10 atoms, 3×3×3 k-mesh, bands at 10 k-points): 5 s on 16 vCPUs (AMD EPYC).", "Together these used 14 vCPU-minutes."]}}